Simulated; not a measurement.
{"formula": "Rb3Pb2NpTe6", "space_group": "C2/m", "property": "altermagnetism and spin splitting", "method": {"name": "r²SCAN+rVV10", "program": "dft", "known_error": "Its classing of a given order agreed with a second analysis for all 137 antiferromagnets in our tests, so it is as sure as the calculated order and structure."}, "notes": ["These values belong to the calculated collinear order, which may well not be the real one, and another order would have others.", "The values leave out spin–orbit coupling.", "The remaining notes are on the crystal's structure and ground state.", "A partly filled 5f shell has several states in r²SCAN, and a calculation can end in one that is up to 0.1 eV per atom above the lowest, with another gap and another ranking of the magnetic orders. In our tests, r²SCAN's volumes for metals with moments on uranium, plutonium or americium ran from 6% too small to 15% too large.", "The moments on neptunium are the spins alone, without the orbital moment, which opposes the spin and is usually as large or larger. The real moments on neptunium, and their order, may be quite different, and in many such metals they vanish.", "r²SCAN+rVV10 can give a metal moments that are too large, or that the real one lacks, and can choose the wrong order."], "caution": "The crystal's structure or ground state is in some doubt; see the notes after the results.", "structure": {"cell": {"a": 7.976, "b": 13.807, "c": 8.823, "beta": 107.47}, "sites": [["Rb", "2a", 0, 0, 0], ["Rb", "4g", 0, 0.326, 0], ["Pb", "4h", 0, 0.1653, 0.5], ["Np", "2d", 0, 0.5, 0.5], ["Te", "4i", 0.253, 0, 0.7067], ["Te", "8j", 0.226, 0.3413, 0.7033]], "relaxed_in": "r²SCAN+rVV10", "starting_structure": "a calculated one from the Alexandria database"}, "values": {"is_altermagnet": false, "largest_spin_moment_within_a_sphere_μB": 3.24}, "ground_state": {"method": "r²SCAN+rVV10", "program": "dft", "energy_above_hull_meV_per_atom": 41, "magnetic_order": "antiferromagnetic", "kind_of_order_is_decided_in_this_method": false}, "notes_on_the_results": {"notes": ["In the calculated order, spins are parallel out to 7.97 Å, and opposed in all of the Np–Np pairs at 8.82 Å and in all at 9.96 Å. The real crystal's pattern can be another.", "It isn't an altermagnet, since a translation takes one spin's atoms to the other's, which makes the two spins' bands the same at every k-point. None of the orders that were searched is one.", "The remaining notes are on the crystal's structure and ground state.", "The magnetic order is undecided, since the orders that were compared may have ended in different structures or states.", "The ground state's Fermi level lies about 0.4 eV below a gap of about 0.7 eV, with 2 holes between them for every 24 atoms. DFT can miss strong correlation in the 5f bands of neptunium, so the real states at the Fermi level may be quite different."]}}